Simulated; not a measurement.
{"formula": "Ca4Bi2O9", "space_group": "P-3c1", "property": "lattice thermal conductivity", "of": {"temperature_K": 600}, "method": {"name": "the phonons' Boltzmann equation with three-phonon, four-phonon and isotope scattering, and wave-like tunnelling between branches, on forces from r²SCAN", "program": "The DFT code, phono3py 4.13 and FourPhonon 1.3, with our own scripts for the force constants", "known_error": "In our test of r²SCAN near 300 K on 7 crystals with such strongly damped phonons, it was typically a factor of 1.4 from the measured value, and mostly too low."}, "notes": ["The crystal is taken as perfectly ordered, and any mixing of its elements on one kind of site, as in a solid solution, would usually lower the conductivity, and greatly if their masses differ widely.", "The conductivity is a mean over directions, for the perfect lattice as it is at 0 K, whether or not that survives to this temperature.", "The force constants were fitted to the forces in 48 randomly displaced supercells, with Born charges found by perturbation theory with r²SCAN.", "The strongest bonds set the cubic forces' share, which says little of a loosely held atom.", "The carriers' medians are weighted by the heat that each mode carries, and that of the free path needn't be the product of the other two. These medians follow whichever modes still carry the heat, so more scattering can raise them.", "Branches are counted from the lowest at each wavevector.", "The phonons' mesh has 147 wavevectors, and a listed mode's share of the heat is that of all its equivalent wavevectors together. The modes nearest Γ also stand for the longer waves that the mesh misses, so their shares, and those of the lowest frequencies, depend on the mesh.", "Tunnelling between branches is in the conductivity, and is left out of the shares of the heat and of the medians.", "The grains' walls are taken to scatter every phonon. The values by axis within one grain have the bulk crystal's tunnelling.", "An element's sites are numbered in the order in which the structure lists them.", "Wavevectors q are in the reciprocal axes of the conventional cell.", "The vibrations are calculated without spin–orbit coupling, which can shift them with such heavy atoms.", "The remaining notes are on the crystal's structure and ground state.", "The gap in r²SCAN is typically 20 to 30% too narrow, by our tests."], "caution": "Some of these results are doubtful; see the notes after them.", "structure": {"cell": {"a": 5.753, "c": 15.122}, "sites": [["Ca", "4d", "1/3", "2/3", 0.0227], ["Ca", "4d", "1/3", "2/3", 0.3075], ["Bi", "4c", 0, 0, 0.1451], ["O", "6f", 0.2689, 0, 0.25], ["O", "12g", 0.0387, 0.3432, 0.9125]], "relaxed_in": "r²SCAN", "starting_structure": "a calculated one from the Alexandria database"}, "values": {"conductivity_W_per_m_K": 2.9, "conductivity_by_axis_W_per_m_K": {"a": 3.1, "b": 3.1, "c": 2.6}, "isotopically_pure_conductivity_W_per_m_K": 2.9, "conductivity_in_100_nm_grains_W_per_m_K": 2.2, "conductivity_by_axis_within_one_100_nm_grain_W_per_m_K": {"a": 2.4, "b": 2.4, "c": 1.9}, "frequency_below_which_heat_is_carried_in_100_nm_grains_cm-1": {"50%": 55, "90%": 190}, "percent_of_heat_by_the_lowest_three_branches_in_100_nm_grains": 56, "lattice_thermal_diffusivity_mm2_per_s": 1.1, "isochoric_heat_capacity_MJ_per_m3_K": 2.71, "heat_carriers": {"median_free_path_nm": 29, "median_speed_km_per_s": 2.8, "median_lifetime_ps": 11, "percent_of_heat_capacity_that_carries_half_the_heat": 0.43}, "frequency_below_which_heat_is_carried_cm-1": {"50%": 53, "90%": 158}, "percent_of_heat_by_frequency_cm-1": {"0 to 50": 44, "50 to 75": 34, "75 to 100": 8, "100 to 125": 1, "125 to 150": 2, "150 to 175": 3, "175 to 200": 2, "200 to 225": 1, "over 225": 5}, "percent_of_heat_by_branch": {"1": 23, "2": 23, "3": 20, "4": 7, "5": 7, "6": 2, "7 to 90": 19}, "modes_that_carry_the_most_heat": [{"branch": 3, "at": "q = (1/7, 0, 0)", "equivalent_wavevectors": 6, "frequency_cm-1": 55, "speed_km_per_s": 5.3, "lifetime_ps": 11, "percent_of_heat": 9.9}, {"branch": 1, "at": "q = (1/7, 0, 0)", "equivalent_wavevectors": 6, "frequency_cm-1": 28, "speed_km_per_s": 2.9, "lifetime_ps": 33, "percent_of_heat": 8.9}, {"branch": 1, "at": "q = (0, 1/7, 1/3)", "equivalent_wavevectors": 6, "frequency_cm-1": 36, "speed_km_per_s": 2.8, "lifetime_ps": 28, "percent_of_heat": 5.6}, {"branch": 3, "at": "q = (0, 0, 1/3)", "equivalent_wavevectors": 2, "frequency_cm-1": 38, "speed_km_per_s": 4.8, "lifetime_ps": 24, "percent_of_heat": 5.0}, {"branch": 2, "at": "q = (0, 1/7, 1/3)", "equivalent_wavevectors": 6, "frequency_cm-1": 37, "speed_km_per_s": 3.0, "lifetime_ps": 20, "percent_of_heat": 4.6}, {"branch": 2, "at": "q = (1/7, 0, 1/3)", "equivalent_wavevectors": 6, "frequency_cm-1": 36, "speed_km_per_s": 2.8, "lifetime_ps": 22, "percent_of_heat": 4.5}, {"branch": 2, "at": "q = (1/7, 0, 0)", "equivalent_wavevectors": 6, "frequency_cm-1": 28, "speed_km_per_s": 2.8, "lifetime_ps": 16, "percent_of_heat": 4.1}, {"branch": 5, "at": "q = (1/7, 0, 1/3)", "equivalent_wavevectors": 6, "frequency_cm-1": 65, "speed_km_per_s": 4.7, "lifetime_ps": 5.9, "percent_of_heat": 3.3}], "heat_capacity_weighted_anharmonic_linewidth_percent_of_frequency": 4.1, "cubic_forces_at_classical_thermal_displacements_percent_of_harmonic": 24, "four_phonon_percent_of_heat_carrying_phonons_scattering": 7, "tunnelling_percent_of_conductivity": 18}, "ground_state": {"method": "r²SCAN", "program": "dft", "energy_above_hull_meV_per_atom": 7, "magnetic_order": "none"}, "notes_on_the_results": {"notes": ["The conductivity would be 6% higher without four-phonon scattering, and unchanged in the relaxation-time approximation.", "Our own correction for the longest sound waves, which phono3py's mesh samples poorly, gives 18% of the conductivity.", "Tunnelling isn't calculated again for the mean values without four-phonon scattering, with one isotope of each element and in grains, but is held at 0.52 W/(m K).", "By the fitted force constants, the lowest optical mode at Γ is 65 cm⁻¹, moving the atoms mostly perpendicular to c, with 65% of its kinetic energy on Bi, 18% on O and 17% on Ca (16% on Ca2); and the lowest mode of the waves that double the cell, at A, is 33 cm⁻¹, moving the atoms mostly perpendicular to c, with 59% of its kinetic energy on Bi, 22% on Ca (11% on Ca1 and 11% on Ca2) and 20% on O (13% on O2). Under 40 cm⁻¹ the fit can be off by tens of cm⁻¹, and can hide a weak instability.", "At 600 K its phonons are strongly damped. Heat then also shifts their frequencies, which is left out, and can change the value by a third or more.", "A separate calculation of its harmonic spectrum, by frozen waves, found no imaginary mode at its own wavevectors.", "The remaining notes are on the crystal's structure and ground state.", "The crystal lies 7 meV per atom above another structure of this formula, one built by analogy with a form of Ca₄Nb₂O₉, in space group P2_1/c."]}, "run_times": {"this_property": ["Drawing of randomly displaced supercells: 3 s on 4 vCPUs (AMD EPYC).", "r²SCAN single point, 52 runs: from 12 s (90 atoms, 4 k-points) to 57 s (150 atoms, 6 k-points) on 16 vCPUs (AMD EPYC), summing to 21 min.", "r²SCAN DFPT permittivity and Born charges with their ground state (30 atoms, 50 k-points, further k-points of its own for the field's response): 52 s on 16 vCPUs (AMD EPYC).", "phono3py and FourPhonon, phonon Boltzmann transport with three-phonon scattering and randomly sampled four-phonon processes, after a fit of force constants to given forces (30 atoms, 147 three-phonon q-points): 5.0 min on 16 vCPUs (AMD EPYC).", "Together these used 7.2 vCPU-hours."]}}